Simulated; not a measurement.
{"formula": "C11H10Br2O2", "space_group": "P-1", "property": "electric field gradients and quadrupole couplings", "method": {"name": "r²SCAN+rVV10", "program": "dft", "known_error": "In our tests on 74 crystals, 83 quadrupole couplings of various elements lay typically 10% from the measured ones, and within 25% four times in five, though small ones can be far off."}, "notes": ["The gradients are for atoms at rest. Vzz is the tensor's principal value of largest size. A coupling is the size of eQVzz/h, for the isotope's tabulated quadrupole moment Q (Stone, IAEA, INDC(NDS)-0833, 2021). A site's number counts its element's sites in the structure's order.", "Our tests had no ²H. Where water or a CH₃, NH₃ or NH₄ group turns, a measured coupling is an average, and can be far smaller.", "The remaining notes are on the crystal's structure and ground state.", "In a crystal of molecules, the gap in r²SCAN+rVV10 was typically 35 to 45% narrower than by G₀W₀ in our tests."], "caution": "Some of these results are doubtful; see the notes after them.", "structure": {"cell": {"a": 7.979, "b": 8.354, "c": 8.842, "alpha": 75.57, "beta": 68.46, "gamma": 86.55}, "sites": [["C", "2i", 0.0709, 0.2142, 0.245], ["C", "2i", 0.0754, 0.2446, 0.3909], ["C", "2i", 0.0771, 0.7807, 0.4643], ["C", "2i", 0.0884, 0.8461, 0.7547], ["C", "2i", 0.1018, 0.7541, 0.2962], ["C", "2i", 0.2366, 0.8375, 0.4677], ["C", "2i", 0.2436, 0.8722, 0.6109], ["C", "2i", 0.2462, 0.4462, 0.7786], ["C", "2i", 0.284, 0.8428, 0.186], ["C", "2i", 0.3297, 0.2813, 0.7812], ["C", "2i", 0.3875, 0.8475, 0.3021], ["H", "2i", -0.005, 0.8061, 0.2512], ["H", "2i", 0.09, 0.8727, 0.8681], ["H", "2i", 0.106, 0.6219, 0.3005], ["H", "2i", 0.1003, 0.4312, 0.8383], ["H", "2i", 0.1907, 0.2356, 0.1323], ["H", "2i", 0.266, 0.969, 0.1238], ["H", "2i", 0.2846, 0.5228, 0.6509], ["H", "2i", 0.2972, 0.5094, 0.8483], ["H", "2i", 0.3676, 0.917, 0.6122], ["H", "2i", 0.4766, 0.9568, 0.2561], ["O", "2i", 0.2537, 0.1495, 0.864], ["O", "2i", 0.4941, 0.7023, 0.3194], ["Br", "2i", 0.293, 0.3237, 0.393], ["Br", "2i", 0.416, 0.743, 0.9994]], "relaxed_in": "r²SCAN+rVV10", "starting_structure": "a measured one from the Crystallography Open Database"}, "values": {"sites": {"C1": {"Vzz_1e21_V_per_m2": 2.71, "asymmetry": 0.27}, "C2": {"Vzz_1e21_V_per_m2": -3.33, "asymmetry": 0.8}, "C3": {"Vzz_1e21_V_per_m2": 2.55, "asymmetry": 0.26}, "C4": {"Vzz_1e21_V_per_m2": 3.03, "asymmetry": 0.11}, "C5": {"Vzz_1e21_V_per_m2": 1.13, "asymmetry": 0.82}, "C6": {"Vzz_1e21_V_per_m2": 2.17, "asymmetry": 0.63}, "C7": {"Vzz_1e21_V_per_m2": 2.83, "asymmetry": 0.11}, "C8": {"Vzz_1e21_V_per_m2": 1.07, "asymmetry": 0.37}, "C9": {"Vzz_1e21_V_per_m2": 4.19, "asymmetry": 0.39}, "C10": {"Vzz_1e21_V_per_m2": -3.89, "asymmetry": 0.93}, "C11": {"Vzz_1e21_V_per_m2": 4.24, "asymmetry": 0.48}, "H1": {"Vzz_1e21_V_per_m2": 2.68, "asymmetry": 0.02, "isotope": "2H", "quadrupole_coupling_size_MHz": 0.185, "highest_NQR_line_MHz": 0.14}, "H2": {"Vzz_1e21_V_per_m2": 2.85, "asymmetry": 0.05, "isotope": "2H", "quadrupole_coupling_size_MHz": 0.197, "highest_NQR_line_MHz": 0.15}, "H3": {"Vzz_1e21_V_per_m2": 2.71, "asymmetry": 0.03, "isotope": "2H", "quadrupole_coupling_size_MHz": 0.187, "highest_NQR_line_MHz": 0.141}, "H4": {"Vzz_1e21_V_per_m2": 2.85, "asymmetry": 0.03, "isotope": "2H", "quadrupole_coupling_size_MHz": 0.197, "highest_NQR_line_MHz": 0.149}, "H5": {"Vzz_1e21_V_per_m2": 2.86, "asymmetry": 0.05, "isotope": "2H", "quadrupole_coupling_size_MHz": 0.198, "highest_NQR_line_MHz": 0.151}, "H6": {"Vzz_1e21_V_per_m2": 2.69, "asymmetry": 0.02, "isotope": "2H", "quadrupole_coupling_size_MHz": 0.186, "highest_NQR_line_MHz": 0.14}, "H7": {"Vzz_1e21_V_per_m2": 2.78, "asymmetry": 0.03, "isotope": "2H", "quadrupole_coupling_size_MHz": 0.192, "highest_NQR_line_MHz": 0.146}, "H8": {"Vzz_1e21_V_per_m2": 2.75, "asymmetry": 0.02, "isotope": "2H", "quadrupole_coupling_size_MHz": 0.19, "highest_NQR_line_MHz": 0.144}, "H9": {"Vzz_1e21_V_per_m2": 2.91, "asymmetry": 0.06, "isotope": "2H", "quadrupole_coupling_size_MHz": 0.201, "highest_NQR_line_MHz": 0.154}, "H10": {"Vzz_1e21_V_per_m2": 2.63, "asymmetry": 0.05, "isotope": "2H", "quadrupole_coupling_size_MHz": 0.182, "highest_NQR_line_MHz": 0.139}, "O1": {"Vzz_1e21_V_per_m2": -14.8, "asymmetry": 0.03, "isotope": "17O", "quadrupole_coupling_size_MHz": 9.18, "highest_NQR_line_MHz": 2.75}, "O2": {"Vzz_1e21_V_per_m2": 15.8, "asymmetry": 0.46, "isotope": "17O", "quadrupole_coupling_size_MHz": 9.76, "highest_NQR_line_MHz": 2.82}, "Br1": {"Vzz_1e21_V_per_m2": 72.8, "asymmetry": 0.08, "Vzz_axis": "towards a neighbouring C", "isotope": "79Br", "quadrupole_coupling_size_MHz": 543, "highest_NQR_line_MHz": 272}, "Br2": {"Vzz_1e21_V_per_m2": 72.6, "asymmetry": 0.06, "Vzz_axis": "towards a neighbouring C", "isotope": "79Br", "quadrupole_coupling_size_MHz": 542, "highest_NQR_line_MHz": 271}}}, "ground_state": {"method": "r²SCAN+rVV10", "program": "dft", "energy_above_hull_meV_per_atom": 194, "magnetic_order": "none"}, "notes_on_the_results": {"notes": ["By Löwdin's projections, Br1's p orbital along the axis of Vzz holds 1.21 electrons, and the two across it 1.94 each on average; Br2's p orbital along the axis of Vzz holds 1.23 electrons, and the two across it 1.96 each on average. These counts move charge from anions to cations, so they compare only between sites with like neighbours, and to about 0.03 electron. In our tests such counts followed large changes of a gradient, but not always those of about 10%.", "Where the asymmetry is near 1, Vzz's sign and axis say little.", "The remaining notes are on the crystal's structure and ground state.", "Its volume ends 7% smaller than in the measured structure from which it began. The calculation leaves out thermal and zero-point expansion."]}, "run_times": {"this_property": ["r²SCAN+rVV10 single point with electric field gradients (50 atoms, 80 k-points): 15 s on 16 vCPUs (AMD EPYC).", "r²SCAN+rVV10 single point (50 atoms, 80 k-points): 68 s on 16 vCPUs (Intel Xeon).", "Together these used 22 vCPU-minutes."]}}